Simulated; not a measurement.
{"formula": "Be2BrCl3", "space_group": "Cm", "property": "relaxed structure and formation energy", "method": {"name": "r²SCAN+rVV10", "program": "dft", "known_error": "On crystals of molecules or chains in our tests, it missed measured formation enthalpies by 0.07 eV per atom and volumes by 3% on average. Its competing phases and elements may have used any of our builds. Put on one zero, their energies agreed within 0.13 meV per atom in nine of ten, but about one magnetic run in fifty ended in another state."}, "notes": ["A learned potential took the relaxation's first steps, and DFT finished it. No distortion of lower symmetry was looked for, except any that an order of spins or orbitals brings, so the crystal may be unstable against one.", "The hull is built from a list of measured and predicted phases of these elements, in the same method. Most of those were relaxed by a learned potential and then loosely by DFT, which in a few left the potential's cell as it was.", "A label such as Cl1 counts that element's sites, in the structure's order.", "The formation energy is relative to hcp Be, solid Br₂ and Cl₂ molecules.", "Our list of phases has no other structure of this formula, so none was compared.", "The gap of a halide in r²SCAN+rVV10 is typically 25 to 35% too narrow, by our tests."], "values": {"formation_energy_eV_per_atom": -1.55, "energy_above_hull_meV_per_atom": 14, "cohesive_energy_eV_per_atom": 3.75, "band_gap_eV": 6.55, "gap_is_direct": false, "least_direct_gap_eV": 6.69, "density_g_per_cm3": 2.46, "volume_Å3_per_atom": 23.01, "magnetic_order": "none", "dimensions_of_bonding": 1, "is_polar": true, "nearest_neighbours_Å": {"Be–Cl": 2.03, "Be–Br": 2.19}, "neighbours": {"Be": "3 Cl at 2.03 Å and 1 Br at 2.19 Å [BeCl₃Br tetrahedron, angles 100 to 115°]", "Br": "2 Be at 2.19 Å (75° apart)", "Cl1": "2 Be at 2.03 Å (80° apart)", "Cl2": "2 Be at 2.03 Å (83° apart)", "Cl3": "2 Be at 2.03 Å (80° apart)"}, "shortest_distances_of_other_pairs_Å": {"Be–Be": 2.6}, "lowest_mixture_of_other_formulas": [{"formula": "BeCl2", "space_group": "I4_1/acd", "share_of_atoms": 0.75, "formation_energy_eV_per_atom": -1.707, "structure_is_from": "the Materials Project"}, {"formula": "BeBr2", "space_group": "Ibam", "share_of_atoms": 0.25, "formation_energy_eV_per_atom": -1.137, "structure_is_from": "the Materials Project"}], "energy_above_that_mixture_meV_per_atom": 14}, "structure": {"cell": {"a": 11.196, "b": 5.278, "c": 5.258, "beta": 117.31}, "sites": [["Be", "4b", 0, 0.2463, 0], ["Br", "2a", 0.3759, 0, 0.6478], ["Cl", "2a", 0.1111, 0, 0.9007], ["Cl", "2a", 0.6098, 0, 0.3085], ["Cl", "2a", 0.8921, 0, 0.1089]], "relaxed_in": "r²SCAN+rVV10", "before_relaxation": {"source": "a calculated one from the Open Quantum Materials Database", "space_group": "Cm", "cell": {"a": 12.071, "b": 5.301, "c": 5.736, "beta": 117.35}, "sites": [["Be", "4b", 0, 0.2462, 0], ["Br", "2a", 0.3867, 0, 0.675], ["Cl", "2a", 0.1057, 0, 0.9169], ["Cl", "2a", 0.5994, 0, 0.2842], ["Cl", "2a", 0.8992, 0, 0.097]]}}, "notes_on_the_results": {"notes": ["Through its 1 Br and 3 Cl, Be shares edges with 2 Be.", "The strongest bonds, judged by their lengths, form chains, and the shortest contact between those is Br–Cl at 3.68 Å.", "No moments survive from a start with parallel spins.", "The band gap is indirect, from a point near k = (0.32, 0, 0.39) to Γ. The least direct gap lies at Γ. Here k is in the reciprocal axes of the conventional cell."]}, "run_times": {"relaxation_and_ground_state": ["The learned potential PET-MAD, first guess at the structure, which DFT may not use (6 atoms): 11 s on 4 vCPUs (Intel Xeon).", "r²SCAN+rVV10 single point (6 atoms, 72 k-points, spin-polarised): 5 s on 4 vCPUs (AMD EPYC).", "r²SCAN+rVV10 relaxation (6 atoms, 72 k-points, 8 steps): 8 s on 4 vCPUs (AMD EPYC).", "r²SCAN+rVV10 relaxation (6 atoms, 288 k-points, 2 steps): 7 s on 16 vCPUs (AMD EPYC).", "r²SCAN+rVV10 single point with band energies, 3 runs (6 atoms, 72 k-points): from 4 s (bands at 15 k-points) to 9 s (bands at 142 k-points) on 4 vCPUs (AMD EPYC), summing to 17 s.", "Together these used 4.6 vCPU-minutes."]}}